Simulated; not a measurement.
{"formula": "Bi2O3", "space_group": "P2_1/c", "property": "the elastic constants, and the bulk, shear and Young's moduli, in HSE06+D3", "method": {"name": "small strains in HSE06, starting from the crystal as relaxed in HSE06", "program": "dft", "run_in": "HSE06+D3", "by_quantity": ["bulk modulus: HSE06+D3, on the crystal relaxed again in that, Hill's mean", "elastic constant C₁₁, elastic constant C₁₂, elastic constant C₁₃, elastic constant C₃₃, elastic constant C₄₄, elastic constant C₆₆, isotropic Poisson's ratio, isotropic shear modulus, isotropic Young's modulus: HSE06+D3, on the crystal relaxed again in that"], "in_general": "The crystal is relaxed in HSE06, with D3 dispersion if its ground state is in HSE06+D3 or has layers, chains or molecules, and strained slightly along each independent direction, in its magnetic order. Each cell's atoms are relaxed on a coarse k-mesh, and r²SCAN's change of stress on a fine one corrects for that, except in magnetic, correlated or nearly gapless insulators. The moduli are Hill's means at 0 K. The DFT code relaxes the crystal and each strained cell's atoms, and gives the stresses. Our own scripts combine them and fit the constants."}, "caution": "Some of these results are doubtful; see the notes after them.", "values": {"bulk_modulus_in_HSE06+D3_in_GPa": 68, "shear_modulus_in_HSE06+D3_in_GPa": 36, "Young's_modulus_in_HSE06+D3_in_GPa": 91}, "structure": {"cell": {"a": 5.831, "b": 8.426, "c": 7.549, "beta": 113.1}, "sites": [["Bi", "4e", 0.0239, 0.1759, 0.3597], ["Bi", "4e", 0.4561, 0.5375, 0.7222], ["O", "4e", 0.2345, 0.5251, 0.9937], ["O", "4e", 0.2654, 0.5469, 0.3708], ["O", "4e", 0.2755, 0.1889, 0.2089]], "relaxed_in": "HSE06", "starting_structure": "a measured one from the Crystallography Open Database"}, "notes_on_the_results": {"notes": ["The DFT code relaxed the crystal again in HSE06+D3, to a volume 6.7% smaller than in HSE06, and strained it in HSE06+D3. Its stresses are corrected for a coarse k-mesh by runs of r²SCAN+rVV10.", "Elastic constants in GPa (atoms relaxed under strains of about 1%, x along a and y in the plane of a and b): C₁₁ = 128, C₁₂ = 61.6, C₁₃ = 56.7, C₂₂ = 81.0, C₂₃ = 27.4, C₃₃ = 154, C₄₄ = 29.3, C₅₅ = 40.0, C₆₆ = 53.5, C₁₅ = 13.4, C₂₅ = 4.2, C₃₅ = 12.1, C₄₆ = 9.5.", "A polycrystal, by Hill's mean: bulk modulus 68.1 GPa, shear modulus 35.7 GPa, Young's modulus 91.1 GPa, Poisson's ratio 0.28.", "Held at HSE06+D3's lattice and not its own, and with its atoms relaxed, r²SCAN+rVV10 gives a bulk modulus of 79.7 GPa and a shear modulus of 35.2 GPa."], "on_the_method": {"caveats": ["The DFT code relaxed the crystal again in HSE06+D3, to a volume 6.7% smaller than in HSE06, and strained it in HSE06+D3. Its stresses are corrected for a coarse k-mesh by runs of r²SCAN+rVV10."]}}, "run_times": {"this_calculation": ["r²SCAN+rVV10 single point, 2 runs (20 atoms): 20 s (36 k-points) and 24 s (20 k-points) on 4 vCPUs.", "r²SCAN+rVV10 single point, 2 runs (20 atoms, 120 k-points): 8 to 15 s each on 16 vCPUs (AMD EPYC).", "r²SCAN+rVV10 relaxation (20 atoms, 36 k-points, 13 steps): 1.8 min on 16 vCPUs (AMD EPYC).", "HSE06+D3 relaxation (20 atoms, 20 k-points, 8 steps): 5.5 min on 16 vCPUs (AMD EPYC).", "r²SCAN+rVV10 relaxation in a fixed cell for the elastic constants, 9 runs (20 atoms, 60 k-points): from 46 s to 2.3 min (both of those: 7 steps) on 16 vCPUs, summing to 13 min.", "HSE06+D3 relaxation in a fixed cell for the elastic constants, 8 runs (20 atoms, 24 k-points): from 3.6 min to 8.7 min (both of those: 5 steps) on 16 vCPUs, summing to 46 min.", "r²SCAN+rVV10 single point for the elastic constants, 8 runs (20 atoms, 24 k-points): 11 to 29 s each on 4 vCPUs, summing to 1.9 min.", "r²SCAN+rVV10 single point for the elastic constants, 8 runs (20 atoms, 60 k-points): 6 to 17 s each on 16 vCPUs, summing to 74 s.", "s-dftd3, D3 dispersion energies at several volumes (20 atoms): 1 s on 4 vCPUs (AMD EPYC).", "Together these used 18 vCPU-hours."]}}